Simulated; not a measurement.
{"formula": "Sc2Fe3Si", "space_group": "P6_3/mmc", "property": "Raman spectrum", "method": {"name": "harmonic modes at Γ, from force constants by displacements in r²SCAN", "program": "The DFT code, with our own scripts for the modes and their symmetries", "known_error": "In our tests on 8 metals, half of 23 measured Raman lines were met within 2.1%, but three were 13 to 15% off."}, "notes": ["The lines' areas aren't calculated.", "Scattering by magnons is left out.", "The k-points can move a metal's low modes far: in our tests a denser mesh raised one by half in one metal, and made a large imaginary one real in another.", "The remaining notes are on the crystal's structure and ground state.", "r²SCAN can give a metal moments that are too large, or that the real one lacks, and can choose the wrong order."], "caution": "Some of these results are doubtful; see the notes after them.", "structure": {"cell": {"a": 4.994, "c": 8.051}, "sites": [["Sc", "4f", "1/3", "2/3", 0.0607], ["Fe", "6h", 0.8297, 0.6594, 0.25], ["Si", "2a", 0, 0, 0]], "relaxed_in": "r²SCAN", "starting_structure": "a calculated one from the Materials Project"}, "values": {"lines_allowed_by_symmetry": 7, "strongest_line_cm-1": null, "strongest_line_percent_of_area": null, "strongest_line_efficiency_1e-9_per_cm_per_sr": null, "total_efficiency_1e-9_per_cm_per_sr": null, "lines": [{"frequency_cm-1": 131, "symmetry": "E2g", "kinetic_energy_and_motion": "Fe 99%"}, {"frequency_cm-1": 230, "symmetry": "E2g", "kinetic_energy_and_motion": "Fe 75%, Sc 25%"}, {"frequency_cm-1": 231, "symmetry": "E1g", "kinetic_energy_and_motion": "Fe 97%"}, {"frequency_cm-1": 236, "symmetry": "A1g", "kinetic_energy_and_motion": "Sc 94%"}, {"frequency_cm-1": 254, "symmetry": "E2g", "kinetic_energy_and_motion": "Sc 74%, Fe 26%"}, {"frequency_cm-1": 255, "symmetry": "E1g", "kinetic_energy_and_motion": "Sc 97%"}, {"frequency_cm-1": 283, "symmetry": "A1g", "kinetic_energy_and_motion": "Fe 94%"}], "optical_modes_by_where_symmetry_allows_them": {"Raman": "2A1g + 2E1g + 3E2g", "infrared": "2A2u + 3E1u", "neither Raman nor infrared": "A2g + 2B1g + B1u + 3B2u + 3E2u"}}, "ground_state": {"method": "r²SCAN", "program": "dft", "energy_above_hull_meV_per_atom": 0, "magnetic_order": "antiferromagnetic"}, "notes_on_the_results": {"notes": ["In r²SCAN the crystal has no gap, so any laser would be in resonance.", "A separate calculation of its harmonic spectrum, by frozen waves, found no imaginary mode at its own wavevectors."]}, "run_times": {"this_property": ["r²SCAN finite-difference Γ-point phonons with their ground state (12 atoms, 600 k-points, spin-polarised): 12 min on 16 vCPUs (AMD EPYC)."]}}